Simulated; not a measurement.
{"formula": "CaLaMnCrO6", "space_group": "Pc", "property": "a calculation that gave no result", "of": {"calculation": "magnetocrystalline anisotropy", "settings": {"functional": "r2SCAN", "self-consistent": false}}, "method": {"name": "magnetocrystalline anisotropy, for the crystal as relaxed in r²SCAN+U (U = 1.7 eV on Mn and 1 eV on Cr)", "program": "dft"}, "notes": ["The remaining notes are on the crystal's structure and ground state.", "In our tests on oxides, the gap in r²SCAN with a U missed measured ones by 0.5 eV on average, and was about as often too wide as too narrow.", "r²SCAN+U can choose the wrong magnetic order, or give one to a crystal that really has none."], "structure": {"cell": {"a": 5.394, "b": 5.393, "c": 9.325, "beta": 125.25}, "sites": [["Ca", "2a", 0, 0.2159, 0], ["La", "2a", 0.4893, 0.2708, 0.4999], ["Mn", "2a", 0.2432, 0.2505, 0.7503], ["Cr", "2a", 0.7423, 0.2512, 0.2494], ["O", "2a", 0.0563, 0.0229, 0.281], ["O", "2a", 0.4163, 0.4718, 0.2129], ["O", "2a", 0.4834, 0.0313, 0.7189], ["O", "2a", 0.5579, 0.2579, 0.9945], ["O", "2a", 0.9393, 0.2373, 0.505], ["O", "2a", 1.0018, 0.4616, 0.7867]], "relaxed_in": "r²SCAN+U (U = 1.7 eV on Mn and 1 eV on Cr)", "starting_structure": "a calculated one from the Alexandria database"}, "ground_state": {"method": "r²SCAN+U", "program": "dft", "energy_above_hull_meV_per_atom": 0, "magnetic_order": "ferrimagnetic"}, "notes_on_the_results": {"notes": ["The anisotropy is not settled, since the spins' response to spin–orbit coupling comes out unstable. An unstable response may be the method's fault, or the calculated collinear order may be no minimum."]}, "run_times": {"this_calculation": ["r²SCAN single point with force-theorem magnetic anisotropy, stopped by an error, 3 runs (20 atoms, 48 k-points, spin-polarised): 51 to 84 s each on 16 vCPUs (AMD EPYC), summing to 3.4 min."]}}